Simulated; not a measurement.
{"formula": "Ca3SbP", "space_group": "Pmmn", "property": "lattice thermal conductivity", "of": {"temperature_K": 600}, "method": {"name": "the phonons' Boltzmann equation with three-phonon, four-phonon and isotope scattering, and wave-like tunnelling between branches, on forces from r²SCAN+rVV10", "program": "The DFT code, phono3py 4.13 and FourPhonon 1.3, with our own scripts for the force constants", "known_error": "In our tests near 300 K, some in PBEsol, crystals that were too anharmonic for this method or had imaginary modes came out at 0.3 to 4 times the measured value."}, "notes": ["The crystal is taken as perfectly ordered, and any mixing of its elements on one kind of site, as in a solid solution, would usually lower the conductivity, and greatly if their masses differ widely.", "An element's sites are numbered in the order in which the structure lists them.", "Wavevectors q are in the reciprocal axes of the conventional cell.", "The values leave out spin–orbit coupling.", "The remaining notes are on the crystal's structure and ground state.", "Without spin–orbit coupling, a narrow gap in r²SCAN+rVV10 of a compound of Sb, Te, Hg or Tl can be too wide as well as too narrow."], "caution": "Some of these results are doubtful; see the notes after them.", "values": {"conductivity_W_per_m_K": null}, "structure": {"origin_choice": 2, "cell": {"a": 4.484, "b": 7.081, "c": 8.998}, "sites": [["Ca", "2a", 0.25, 0.25, 0.0741], ["Ca", "4e", 0.25, 0.0103, 0.6591], ["Sb", "2b", 0.25, 0.75, 0.1515], ["P", "2a", 0.25, 0.25, 0.3947]], "relaxed_in": "r²SCAN+rVV10", "starting_structure": "a calculated one from the Alexandria database"}, "ground_state": {"method": "r²SCAN+rVV10", "program": "dft", "energy_above_hull_meV_per_atom": 0, "magnetic_order": "none"}, "notes_on_the_results": {"notes": ["The conductivity isn't settled, since at 600 K the calculated widths of its phonons are on average 13.3% of their frequencies, and we trust this perturbation theory only up to 8%. Without four-phonon scattering, whose calculated rates are unsure once they are so high, the mean width would be 4.1%. The fitted force constants give no imaginary phonon.", "The solution itself came to 0.74 W/(m K), as a mean over directions. That and the figures below may be far off, and count as no values. In our tests, crystals that were too anharmonic mostly came out at 0.4 to 0.9 times their measured conductivities, but CuI at 4 times. The force constants were fitted to the forces in 128 randomly displaced supercells, with Born charges found by perturbation theory with r²SCAN.", "By direction, the solution came to 0.80 W/(m K) along a, 0.85 along b and 0.56 along c.", "The heat capacity is 1.43 MJ/(m³ K). In displacements as large as classical thermal motion's, the cubic forces are 25% of the harmonic ones. The strongest bonds set that figure, which says little of a loosely held atom. Over all the modes, most of which carry little heat, the phonons' widths are on average 13.3% of their frequencies, and would be 4.1% without four-phonon scattering. Four-phonon collisions make 24% of the scattering of those that carry the heat.", "Half of the heat is carried by phonons below 81 cm⁻¹, and nine tenths below 213, in a spectrum that reaches 317. Half is carried by free paths of over 2.5 nm, in modes that hold 2.2% of the heat capacity. Half is carried by phonons that are faster than 2.3 km/s, and half by those that live longer than 1.4 ps. These medians follow whichever modes still carry the heat, so more scattering can raise them.", "By frequency, in steps of 25 cm⁻¹ from zero, the shares of the heat are 22, 19, 7, 9, 10, 8, 9, 4, 4 and 3%, with 4% above 250. By branch, counted from the lowest at each wavevector, the first 6 carry 17, 21, 6, 2, 2 and 2%, and the other 24 together 51%.", "These are the 8 modes with the largest shares of the heat on this mesh of 945 wavevectors, each with its number of equivalent wavevectors, its frequency, speed and lifetime, and their joint share: branch 2 at q = (0, 0, 1/7), ×2, 19 cm⁻¹, 3.5 km/s, 19 ps, 2.5%; branch 2 at q = (1/15, 0, 0), ×2, 17 cm⁻¹, 3.5 km/s, 18 ps, 2.2%; branch 2 at q = (0, 1/9, 1/7), ×4, 24 cm⁻¹, 3.3 km/s, 11 ps, 2.2%; branch 1 at q = (1/15, 1/9, 1/7), ×8, 23 cm⁻¹, 2.5 km/s, 9.9 ps, 2.1%; branch 1 at q = (0, 1/9, 0), ×2, 15 cm⁻¹, 2.8 km/s, 22 ps, 1.9%; branch 2 at q = (1/15, 1/9, 0), ×4, 23 cm⁻¹, 3.2 km/s, 10 ps, 1.9%; branch 2 at q = (1/15, 0, 1/7), ×4, 21 cm⁻¹, 2.8 km/s, 12 ps, 1.8%; branch 2 at q = (0, 1/9, 0), ×2, 16 cm⁻¹, 3.0 km/s, 18 ps, 1.8%. The modes nearest Γ also stand for the longer waves that the mesh misses, so their shares, and those of the lowest frequencies, depend on the mesh. The four-phonon rates are sampled at random, so the lifetime and share of a mode that is scattered mostly that way can be far off.", "It would be 80% higher without four-phonon scattering, the same with one isotope of each element, and the same by relaxation times, which treat every collision as resisting the flow. The rise without four-phonon scattering is more than those collisions' share suggests, partly since it rests on modes with little other scattering, which are sampled coarsely. Tunnelling between modes gives 29% of it, or 0.21 W/(m K), which is left out of the shares of the heat above. Our own correction for the longest sound waves, which phono3py's mesh samples poorly, gives 7% of the conductivity. In grains of 100 nm, whose walls scatter every phonon, it is 0.68 W/(m K), or 92% as much. That includes 0.21 W/(m K) of tunnelling, which was calculated again with the walls' scattering added to the modes' widths. Of the heat in those grains, tunnelling aside, half is carried below 94 cm⁻¹ and nine tenths below 218, and the lowest three branches carry 38%. With tunnelling, the conductivity within such a grain is 0.73 W/(m K) along a, 0.78 along b and 0.51 along c. Tunnelling isn't calculated again for the mean values without four-phonon scattering and with one isotope of each element, but is held at 0.21 W/(m K).", "By the fitted force constants, the lowest optical mode at Γ is 32 cm⁻¹, moving the atoms mostly along b, with 79% of its kinetic energy on Ca (71% on Ca1) and 21% on Sb; and the lowest mode of the waves that double the cell, at q = (0, 0, 1/2), is 39 cm⁻¹, moving the atoms mostly along b, with 62% of its kinetic energy on Ca (58% on Ca1) and 37% on Sb. Under 40 cm⁻¹ the fit can be off by tens of cm⁻¹, and can hide a weak instability. A mode can be low because its atoms are heavy, so these shares needn't show which atom is held most loosely.", "At 600 K its phonons are strongly damped. Heat then also shifts their frequencies, which is left out, and can change the value by a third or more.", "A separate calculation of its harmonic spectrum, by frozen waves, found no imaginary mode at its own wavevectors."]}, "run_times": {"this_property": ["Drawing of randomly displaced supercells: 1 s on 4 vCPUs (AMD EPYC).", "r²SCAN+rVV10 single point, 132 runs: from 9 s (50 atoms, 4 k-points) to 48 s (50 atoms, 8 k-points) on 16 vCPUs (Intel Xeon), summing to 40 min.", "r²SCAN DFPT permittivity and Born charges with their ground state (10 atoms, 90 k-points, further k-points of its own for the field's response): 56 s on 16 vCPUs (Intel Xeon).", "phono3py and FourPhonon, phonon Boltzmann transport with three-phonon scattering and randomly sampled four-phonon processes, after a fit of force constants to given forces (10 atoms, 945 three-phonon q-points): 2.9 min on 16 vCPUs (Intel Xeon).", "Together these used 12 vCPU-hours."]}}